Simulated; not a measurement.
{"formula": "Gd2MoO6", "space_group": "C2/c", "property": "surface energy and band edges", "of": {"face": "(1 0 0)", "termination": "O, with O at 0.10 Å and Gd at 1.02 Å beneath it as cut"}, "method": {"name": "r²SCAN on a slab, with HSE06 for the band edges that are marked so", "program": "dft", "known_error": "Magnets with a gap are untested, and on ten faces of other crystals ionisation energies were on average 0.8 eV too low in r²SCAN and 0.4 eV off in HSE06, and up to 1.7 and 1.1 too low."}, "notes": ["The slab was started in the crystal's magnetic order, and no other was tried at the face.", "The moments are sizes, for each element's outermost atoms, however deep those lie. Each is within a sphere whose radius is about 0.4 of its atom's shortest bond, so a change in that bond at the face changes the value by that alone.", "The cut breaks 19.8 Gd–O (2.44 to 2.60 Å) bonds per nm², for the two new faces together.", "The slab's atoms weren't shaken in DFT, so any distortion that orders the orbitals at the face may have been missed. In our tests with a U on six faces whose ions have a choice of orbitals, shaking lowered two surface energies, by 12 and 23%.", "The slab is bare and stoichiometric. A learned potential (PET-OMat, with Tb for Gd) chose its cut and starting positions, from which r²SCAN relaxed it, with its middle held. A reconstruction may have been missed.", "The remaining notes are on the crystal's structure and ground state.", "The gap in r²SCAN is typically 20 to 30% too narrow, by our tests.", "r²SCAN can choose the wrong magnetic order, or give one to a crystal that really has none."], "caution": "The crystal's structure or ground state is in some doubt; see the notes after the results.", "structure": {"cell": {"a": 16.542, "b": 11.184, "c": 5.421, "beta": 108.26}, "sites": [["Gd", "4e", 0, 0.1096, 0.25], ["Gd", "4e", 0, 0.6349, 0.25], ["Gd", "8f", 0.1689, 0.1166, 0.881], ["Mo", "8f", 0.1544, 0.3588, 0.4396], ["O", "8f", 0.073, 0.2367, 0.5862], ["O", "8f", 0.0808, 0.4668, 0.4848], ["O", "8f", 0.092, 0.0175, 0.0796], ["O", "8f", 0.1063, 0.2795, 0.1385], ["O", "8f", 0.2276, 0.2971, 0.736], ["O", "8f", 0.2337, 0.4469, 0.3619]], "relaxed_in": "r²SCAN", "starting_structure": "a calculated one from the Materials Project", "slab": {"atoms": 108, "thickness_A": 23.6, "surface_cell": {"a": 5.42, "b": 11.18, "gamma": 90.0}}}, "values": {"surface_energy_J_per_m2": 1.02, "ionisation_energy_eV": 6.08, "electron_affinity_eV": 3.66, "ionisation_energy_hse06_eV": 6.74, "electron_affinity_hse06_eV": 3.28, "gap_at_face_eV": 2.42, "tensile_surface_stress_averaged_over_directions_N_per_m": -0.6, "outer_atoms_move_out_from_slab_middle_A": {"O": 0.01}, "moment_within_spheres_of_topmost_atoms_μB": {"Gd": 6.75}, "their_moment_within_spheres_in_the_crystal_μB": {"Gd": 6.83}}, "ground_state": {"method": "r²SCAN", "program": "dft", "energy_above_hull_meV_per_atom": 0, "magnetic_order": "antiferromagnetic", "kind_of_order_is_decided_in_this_method": false}, "notes_on_the_results": {"notes": ["The remaining notes are on the crystal's structure and ground state.", "The magnetic order is undecided, since the lowest states are too close to rank with confidence."]}, "run_times": {"this_property": ["The learned potential PET-OMat, first guess at the structure, which DFT may not use (36 atoms): 10 s on 4 vCPUs (Intel Xeon).", "The learned potential PET-OMat, screening and relaxations of candidate slabs, 4 runs: from 2.1 min (at most 96 atoms, 1 face) to 20 min (at most 200 atoms, 12 faces) on 16 vCPUs (AMD EPYC), summing to 30 min.", "r²SCAN relaxation in a fixed cell, 6 runs (6 k-points, spin-polarised, cell with vacuum): from 79 s (72 atoms, 6 steps) to 5.3 min (108 atoms, 8 steps) on 16 vCPUs, summing to 21 min.", "r²SCAN single point, 9 runs (spin-polarised): from 36 s (72 atoms, 3 k-points, cell with vacuum) to 4.6 min (108 atoms, 12 k-points, cell with vacuum) on 16 vCPUs (AMD EPYC), summing to 17 min.", "r²SCAN single point, 3 runs (spin-polarised): from 2.3 min (36 atoms, 36 k-points) to 5.6 min (36 atoms, 32 k-points) on 4 vCPUs, summing to 12 min.", "r²SCAN single point with band energies, 4 runs (spin-polarised): from 21 s (36 atoms, 18 k-points, bands at 1 k-point) to 6.6 min (108 atoms, 12 k-points, bands at 22 k-points, cell with vacuum) on 16 vCPUs (AMD EPYC), summing to 16 min.", "HSE06 single point with band energies (36 atoms, 18 k-points, bands at 5 k-points, spin-polarised): 2.1 min on 32 vCPUs (AMD EPYC).", "HSE06 single point, 3 runs (72 atoms, spin-polarised, cell with vacuum): from 36 min (3 k-points) to 80 min (6 k-points) on 32 vCPUs, summing to 3.2 h.", "Together these used 125 vCPU-hours.", "These runs were for 3 cuts of its faces together."]}}